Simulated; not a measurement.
{"formula": "AgCoO2", "space_group": "P6_3/mmc", "property": "point defect", "of": {"defect": "Sr on Ag's site"}, "method": {"name": "r²SCAN supercell at one k-point, searched from several starting structures in PBEsol, corrected for its size, and set against HSE06's band edges", "program": "VASP 6.6.1, with our DFT code for the band edges and the permittivity, and pydefect 0.10.1 for the correction"}, "notes": ["Charges from +1 to −1 were calculated, in a supercell of 96 atoms whose images lie 9.9 Å apart. There, at one mean-value k-point, away from Γ, VASP relaxed seven defect structures with PBEsol, and then, with r²SCAN, the best at each charge that the defect held. A relaxation stops, often at its first step in the second functional, once it is predicted to gain under 4 meV more in the first or 8 meV in the second, and that gain is counted. One that runs out of steps may have up to 50 meV left. The size correction (after Kumagai and Oba) uses a static permittivity of 11.3 to 13.0 by axis.", "O₂ is taken as no richer than at 1000 K and 1 bar, and all else is at 0 K.", "Only the nearest neighbours are listed, so longer bonds may be left out. The host's Co may turn high-spin beside a defect, which wasn't sought, so lower states may have been missed. HSE06 may make the gap of a non-magnetic compound of Co far too wide, as it does pyrite's by over 1 eV, so levels may lie nearer one edge or both than is given. The edges' error also passes into the formation energies of charged states, and of those with a shallow or localised carrier.", "The remaining notes are on the crystal's structure and ground state.", "r²SCAN puts Cu's and Ag's filled d levels too high, so such a compound's gap is typically 0.8 to 1.5 eV too narrow, and can close."], "caution": "Some of these results are doubtful; see the notes after them.", "values": {"host_band_gap_eV": 2.76, "stable_charges": [1, 0], "further_charges_may_be_stable": true, "transition_levels": [{"charges": "+1/0", "above_valence_band_eV": null, "below_conduction_band_eV": null}], "formation_energy_with_fermi_level_at_valence_band_top_eV": {"+1": 1.88, "0": null}, "formation_energy_with_fermi_level_in_mid_gap_eV": 3.26, "growth_for_these_energies": {"favours_the_defect": "most", "chemical_potentials_from_elements_at_0_K_eV": {"Sr": -5.4, "Ag": 0.0}, "in_equilibrium_with": ["elemental Ag", "solid SrCo₃O₆ (structure by analogy)"]}}, "structure": {"cell": {"a": 2.859, "c": 12.282}, "sites": [["Ag", "2c", "1/3", "2/3", 0.25], ["Co", "2a", 0, 0, 0], ["O", "4f", "1/3", "2/3", 0.0778]], "relaxed_in": "r²SCAN", "starting_structure": "a calculated one from the Materials Project"}, "ground_state": {"method": "r²SCAN", "program": "our DFT code", "energy_above_hull_meV_per_atom": 0, "magnetic_order": "none"}, "notes_on_the_results": {"notes": ["Aligned by the mean electrostatic potential, HSE06's valence-band top lies 1.18 eV below r²SCAN's, and its conduction-band bottom 0.53 eV above r²SCAN's, whose gap is 1.06 eV with the supercell's settings. Unless it is said below, a deep level stays put while those edges move, so its depth changes by that edge's shift.", "At a charge of +1, it has 2 O at 2.25 Å, where Ag had 2 O at 2.12 Å.", "This method can miss carriers that trap themselves on low-spin Co in its oxides, so it may miss one on Co here, and a shallow level may in truth be deep. At a charge of −1 the extra electrons spread widely from each of the search's usual starting structures that settled in PBEsol, whose conduction band lies too low. So two distorted starting structures were relaxed again at a k-point where that band lies 0.35 eV higher. None gave a settled structure with those electrons localised in the gap. A DX centre isn't ruled out.", "At a charge of 0 no state was found that holds the electron tightly, but it may well trap itself on Co, so that charge's energy and levels aren't settled.", "These numbers aren't settled, and are only for information. With the Fermi level at the valence-band top, the formation energy came out at 4.59 eV at a charge of 0. Counted from the valence-band top, the runs put the level (+1/0) at 2.71 eV."], "on_the_method": {"known_error": "Twenty donors' levels were 0.15 eV from measured ones on average, but the seven deeper than 0.1 eV were 0.4 off and the worst 1.4; formation energies were 0.5 eV off for Schottky and Frenkel pairs, nearly all in halides, and a like calculation of neutral oxygen vacancies was 0.8 eV off."}}, "run_times": {"this_property": ["Our DFT code, r²SCAN single point (8 atoms, 128 k-points): 3 s on 4 vCPUs (AMD EPYC 9R45).", "Our DFT code, HSE06 single point with band energies (8 atoms, 300 k-points, bands at 4 k-points): 50 s on 16 vCPUs (Intel Xeon).", "Our DFT code, r²SCAN single point with band energies (8 atoms, 300 k-points, bands at 4 k-points): 6 s on 4 vCPUs (Intel Xeon).", "Our DFT code, r²SCAN DFPT Γ-point phonons, permittivity and Born charges with their ground state (8 atoms, 363 k-points, further k-points of its own for the field's response): 21 s on 16 vCPUs (AMD EPYC).", "pydefect, finite-size charge corrections, 6 runs: 2 to 3 s each on 4 vCPUs, summing to 13 s.", "Its runs, timed or not, include those on the perfect crystal, and any on an element, but not those behind its hull of competing phases."]}}